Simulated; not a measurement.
{"formula": "PuPdIn", "space_group": "P6_3/mmc", "property": "Bader charges", "method": {"name": "r²SCAN, with Bader's analysis of the density", "program": "our DFT code", "known_error": "In our tests on over 100 crystals, our DFT code's and VASP's mean charges of an element differed by 0.01 e in the median, and by about 0.3 e at most, in perchlorates, where our DFT code's match a calculation with all the electrons."}, "notes": ["A Bader charge is not an oxidation state: in a salt it's usually smaller, and in an alloy it also counts how the atoms share the space.", "Our own script averages the atoms' charges, and gives any maximum of the density on a bond between two like atoms of a non-metal or metalloid to those atoms.", "Electrons between the atoms, as in an electride, count as an atom's unless the density has a maximum there.", "The values leave out spin–orbit coupling.", "The remaining notes are on the crystal's structure and ground state.", "A partly filled 5f shell has several states in r²SCAN, and a calculation can end in one that is up to 0.1 eV per atom above the lowest, with another gap and another ranking of the magnetic orders. In our tests, r²SCAN's volumes for metals with moments on plutonium ran from 6% too small to 10% too large.", "The ground state's moments on plutonium are the spins alone, without the orbital moments that spin–orbit coupling brings. The real moments on plutonium, and their order, may be quite different, and in many such metals they vanish.", "DFT can miss strong correlation in the 5f bands of plutonium, so the real states at the Fermi level may be quite different.", "r²SCAN can give a metal moments that are too large, or that the real one lacks, and can choose the wrong order."], "caution": "The crystal's structure or ground state is in some doubt; see the notes after the results.", "structure": {"cell": {"a": 4.994, "c": 5.86}, "sites": [["Pu", "2a", 0, 0, 0], ["Pd", "2c", "1/3", "2/3", 0.25], ["In", "2d", "1/3", "2/3", 0.75]], "relaxed_in": "r²SCAN", "starting_structure": "a calculated one from the Alexandria database"}, "values": {"mean_charges_e": {"Pu": 0.94, "Pd": -0.96, "In": 0.02}, "mean_basin_volumes_Å3": {"Pu": 21.0, "Pd": 21.9, "In": 20.4}}, "ground_state": {"method": "r²SCAN", "program": "our DFT code", "energy_above_hull_meV_per_atom": 38, "magnetic_order": "antiferromagnetic"}, "notes_on_the_results": {"notes": ["The remaining notes are on the crystal's structure and ground state.", "The crystal lies 38 meV per atom above another structure of this formula, one built by analogy with a form of CePdIn, in space group P-62m.", "In its magnetic order, a distortion strains the crystal by up to 0.3%, which is averaged out in the structure that is given."]}, "run_times": {"this_property": ["Our DFT code, r²SCAN single point with Bader charges (12 atoms, 450 k-points, spin-polarised): 51 s on 16 vCPUs (Intel Xeon)."]}}